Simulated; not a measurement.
{"formula": "Ca2Ga2GeO7", "space_group": "P2_1", "property": "Pockels effect", "method": {"name": "r²SCAN perturbation theory for χ⁽²⁾, the Raman tensors, the Born charges and the vibrations at Γ, in a clamped cell at 0 K and at low optical frequency", "program": "The DFT code, with our own scripts for combining those by Veithen, Gonze and Ghosez's formula", "known_error": "The error of these figures isn't known, since our tests against measurement counted no such run."}, "notes": ["The remaining notes are on the crystal's structure and ground state.", "The gap in r²SCAN is typically 20 to 30% too narrow, by our tests."], "caution": "Some of these results are doubtful; see the notes after them.", "structure": {"cell": {"a": 5.183, "b": 7.878, "c": 7.905, "beta": 91.38}, "sites": [["Ca", "2a", 0.004, 0, 0.3942], ["Ca", "2a", 0.0259, 0.317, 0.0704], ["Ga", "2a", 0.4695, 0.5233, 0.8966], ["Ga", "2a", 0.497, 0.6673, 0.2558], ["Ge", "2a", 0.4519, 0.812, 0.6072], ["O", "2a", 0.1869, 0.024, 0.1109], ["O", "2a", 0.2168, 0.3074, 0.3912], ["O", "2a", 0.2901, 0.3332, 0.8206], ["O", "2a", 0.2979, 0.5661, 0.0931], ["O", "2a", 0.2815, 0.7479, 0.4204], ["O", "2a", 0.2994, 0.0097, 0.6331], ["O", "2a", 0.3025, 0.6859, 0.7609]], "relaxed_in": "r²SCAN", "starting_structure": "a calculated one from the Materials Project"}, "values": {"largest_r_pm_per_V": null, "largest_n3r_pm_per_V": null, "largest_n3r_over_the_permittivity_along_the_field_pm_per_V": null}, "ground_state": {"method": "r²SCAN", "program": "dft", "energy_above_hull_meV_per_atom": 23, "magnetic_order": "none"}, "notes_on_the_results": {"notes": ["This run failed a check, so its figures are only in these notes, as calculated, and aren't given as values. The polar vibrations' springs are so weak, above all that of the one at 28 cm⁻¹, that an error of 0.06 eV/Å² in the force constants could change the result by more than a quarter. That vibration's kinetic energy is 53% O and 42% Ca.", "The electrons' response keeps r²SCAN's own gap, which is about 3.9 eV on its k-mesh, though a mesh can miss the band edges. The cell is clamped, as above its acoustic resonances, so the part that a piezoelectric strain adds is left out.", "r in pm/V, with its electrons' and its ions' parts in brackets, and x along a, y along b and z normal to both: r₆₃ = +1.93 (−0.08, +2.01), r₄₃ = +1.56 (+0.15, +1.41), r₅₂ = +0.40 (−0.08, +0.48), r₂₂ = −0.35 (−0.20, −0.15), r₁₂ = +0.24 (−0.07, +0.31), r₄₁ = −0.22 (−0.08, −0.14), and the other independent entries are smaller.", "The largest coefficient for any polarisation of the light and direction of the field is 2.48 pm/V, for light polarised at θ = 64° from z and φ = 52° from x, and a field at θ = 2° from z and φ = 67° from x. The clamped permittivity along that field is 20.7.", "Of that coefficient, taken as positive, the electrons give +0.03 pm/V and the ions +2.46. The ions' largest part comes from the vibration at 28 cm⁻¹ (+1.88 pm/V, with its kinetic energy 53% on O and 42% on Ca). With the force constants stiffer by an assumed error of 0.06 eV/Å², the largest r would be about 1.55 pm/V. With them as much softer, it could change far more.", "The electrons' refractive index n at low frequency is 1.768 for light polarised at θ = 83° from z and φ = 180° from x; 1.778 along b; 1.779 at θ = 7° from z and φ = 0° from x (x lies along a, and z is normal to a and b). A field E changes the refractive index n by −n³rE/2.", "The product n³r reaches 13.9 pm/V, for about the same light and field as r.", "The ratio of n³r to the clamped permittivity along the field reaches 0.73 pm/V, for light polarised at θ = 59° from z and φ = 56° from x, and a field at θ = 44° from z and φ = 178° from x. There n is 1.776, the clamped permittivity is 13.6, and r is 1.78 pm/V, of which the electrons give +0.11 pm/V and the ions +1.67. The ions' largest part comes from the vibration at 28 cm⁻¹ (+1.29 pm/V, with its kinetic energy 53% on O and 42% on Ca). With the force constants stiffer by an assumed error of 0.06 eV/Å², the r in the largest n³r over the permittivity would be about 1.15 pm/V. With them as much softer, it could change far more."]}, "run_times": {"this_property": ["r²SCAN DFPT Raman tensors and χ⁽²⁾ with their ground state (24 atoms, 12 k-points, 45-point k-mesh for the density and further k-points of its own for the field's response): 3.6 min on 16 vCPUs (Intel Xeon).", "r²SCAN DFPT Γ-point phonons, permittivity and Born charges with their ground state (24 atoms, 36 k-points, further k-points of its own for the field's response): 7 s on one H100 GPU.", "Together these used 57 vCPU-minutes and 7 s of an H100."]}}